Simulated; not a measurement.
{"property": "adsorption energy", "adsorbate": "Ru(acac)3", "adsorbate_name": "tris(acetylacetonato)ruthenium", "adsorbate_formula": "C15H21O6Ru", "surface": "W(110), with half a layer of O in threefold hollows (2×1)", "series": ["Adsorption of compounds of Ru on W(110), with half a layer of O in threefold hollows (2×1), changing the ligands", "Adsorption of Ru(acac)3 on metals with adsorbed O, changing the metal, with its usual cover of O"], "definition": "The energy of the slab with one adsorbate, less those of the relaxed clean slab and the free adsorbate, so that a negative one means binding. It has no zero-point, thermal or spin–orbit term.", "method": "Plane-wave PAW DFT, with a dipole correction and Gaussian smearing of 0.2 eV, extrapolated to none. r²SCAN+rVV10 relaxed the slabs at a cutoff of 570 eV with a shifted 2×2 mesh, and their energies are single points with a shifted 3×3 mesh. rev-vdW-DF2 and vdW-DF2 each relaxed the lowest structure and its references again, with no search of its own (so a looser form may be lower in it) and with the slab scaled to its own lattice, at 510 eV (570 for vdW-DF2). The free adsorbate is in a box, at Γ with 0.01 eV of smearing, relaxed from a conformer that the learned potential OrbMol chose. The DFT code's cutoffs are the middle of a smooth edge, and its single points have its search for lower electronic states. The slab's runs have no spin, and that with the adsorbate was tested for a magnetic state.", "slab": "The slab was cut from the bulk crystal, with 4 atomic layers. The lowest 2 are held at the bulk's places. Its pattern was then repeated in a wider cell. Its cell has 96 W and 12 O, and one adsorbate on one side, which is 0.59 per nm².", "search": "The learned potential PET-MAD with D3 and another learned potential proposed poses from 240 starts and 64 further moves. DFT took a few steps in 10 trials, and went on to relax 2. The search was for the whole molecule, and didn't look for its reactions, whose products may lie much lower. Starts were put in contact, so a barrier may lie between the gas and a structure here.", "known_errors": "This sort of face wasn't checked against measurements. On others r²SCAN+rVV10 mostly bound small adsorbates too strongly, with mean errors of 23% for atoms, radicals and CO on bare metals, 31% for other molecules there and 41% on bare conducting compounds. Against the RPA on its own structures, on Cu, Ru, Mo and TiN, r²SCAN+rVV10 bound molecules more strongly by 0.42 eV on average (44%, in 38 cases), and atoms and radicals by 0.45 eV (12%, in 17). rev-vdW-DF2 did so by 21% and 13%. In 70 random cases, two searches that were at least as thorough as this one differed by over 0.05 eV in five (by up to 1.2 eV, or about 50%), and in a sixth only one of them found a minimum with the molecule whole. So a lower structure is missed in a few per cent or more. In 25 cases, 1.3 to 2 times the area moved the energy by 0.02 eV on average (1%), and 0.19 at most. On ten metallic faces two more held layers moved CO's and O's energies by 0.06 eV on average (2%), and by 0.13 at most.", "doubts": ["Some of these results are doubtful; see the notes after them."], "adsorption_energy_eV": {"r²SCAN+rVV10": -2.39, "rev-vdW-DF2": -1.92, "vdW-DF2": -1.32}, "agreement": "The 3 functionals agree on the sign. They span 1.07 eV, or 45% of r²SCAN+rVV10's value.", "in_r²SCAN+rVV10": {"geometry": {"about": "A bond here is a distance within 0.4 Å of the sum of two covalent radii, or 0.3 Å with H.", "binding": "1 of its O is bonded to 2 W of the surface; 2 of its O are each bonded to 1 W of the surface; its Ru is bonded to 1 O of the surface. Within the adsorbate 1 Ru–O bond opened.", "bonds_to_the_surface": {"adsorbate O (which had bonds to 1 C and 1 Ru) to surface W (which had 1 O among its neighbours)": {"ang": [2.14, 2.48], "bond_index_ICOBI": [0.31, 0.19]}, "adsorbate O (which had bonds to 1 C and 1 Ru) to surface W (which had 2 O among its neighbours)": {"ang": [2.26, 2.34], "bond_index_ICOBI": [0.27, 0.19]}, "adsorbate Ru (which had bonds to 6 O) to surface O (which had bonds to 3 W)": {"ang": [2.13], "bond_index_ICOBI": [0.31]}}, "height_of_its_lowest_O_over_the_outermost_O_ang": 0.55, "its_most_changed_bonds_free_and_adsorbed_ang": {"Ru–O": [[1.995, 3.982], [2.013, 2.209], [2.013, 2.194], [1.994, 1.978]], "C–O": [[1.268, 1.309], [1.282, 1.314], [1.268, 1.291], [1.281, 1.273]], "C–C": [[1.5, 1.486], [1.502, 1.489], [1.406, 1.396], [1.502, 1.493]]}, "largest_move_in_the_slab_but_for_H_ang": {"W": 0.14}, "shortest_distance_to_its_periodic_images_ang": 3.62}, "parts_of_the_energy_eV": {"straining_the_slab": 0.41, "straining_the_adsorbate": 3.49, "between_its_periodic_images_without_the_slab": 0.0, "joining_the_two_in_those_shapes": -6.29}, "rVV10's_term_within_the_whole_eV": -1.72, "bader_charges_e": {"net_on_the_adsorbate's_atoms": -0.45, "at_its_closest_bonds_before_and_after": {"adsorbate Ru (which had bonds to 6 O)": [1.73, 1.35], "surface O (which had bonds to 3 W)": [-1.14, -1.17], "surface W (which had 2 O among its neighbours)": [0.65, 0.83], "adsorbate O (which had bonds to 1 C and 1 Ru)": [-1.15, -1.26]}}, "dipole_of_the_free_adsorbate_debye": 0.64, "work_function_clean_and_covered_eV": [5.13, 3.44], "d_band_centre_of_the_clean_site_from_the_fermi_level_eV": {"W": -0.18}, "moments_muB": {"free_adsorbate": 1.0, "clean_slab": 0.0, "slab_with_the_adsorbate": 0.0, "of_which_on_the_adsorbate_by_hirshfeld": 0.0}, "other_relaxed_structures": [{"binding": "No atom of it is within bonding distance of the surface, and it has no ordinary hydrogen bond.", "moment_muB": 1.13, "energy_from_the_same_zero_eV": -1.09}], "structure": {"about": "In Å, from the slab's nearest atom, with z along the outward normal.", "cell_ang": [[13.78, 0.0, 0.0], [-3.989, 12.308, 0.0], [0.0, 0.0, 32.0]], "adsorbate": ["Ru -0.84 -1.16 1.58", "C 2.86 0.35 2.95", "C 1.39 0.30 2.64", "O 0.97 -0.86 2.31", "C 0.61 1.45 2.74", "C -0.78 1.54 2.58", "C -1.49 2.81 2.95", "O -1.54 0.61 2.16", "H 3.41 -0.04 2.09", "H 3.08 -0.31 3.79", "H 3.20 1.36 3.16", "H 1.12 2.36 3.05", "H -2.16 2.61 3.79", "H -2.10 3.13 2.11", "H -0.79 3.60 3.23", "C -5.14 1.79 2.39", "C -4.48 0.61 1.77", "O -4.15 0.79 0.51", "C -4.38 -0.60 2.44", "C -3.77 -1.77 2.00", "C -4.10 -3.07 2.63", "O -2.89 -1.76 1.02", "H -6.10 1.96 1.89", "H -5.30 1.66 3.46", "H -4.54 2.69 2.21", "H -4.90 -0.65 3.39", "H -4.53 -2.93 3.62", "H -3.22 -3.71 2.67", "H -4.83 -3.59 2.00", "C -1.61 -2.81 5.45", "C -1.10 -2.75 4.04", "O -1.48 -1.72 3.39", "C -0.30 -3.77 3.55", "C 0.20 -3.94 2.25", "C 1.12 -5.10 2.04", "O -0.06 -3.18 1.24", "H -1.30 -1.90 5.98", "H -1.24 -3.68 5.98", "H -2.70 -2.82 5.44", "H -0.01 -4.53 4.25", "H 1.37 -5.57 2.99", "H 0.64 -5.85 1.41", "H 2.03 -4.77 1.55"], "nearest_atoms_of_the_slab": ["O 0.00 0.00 0.00", "W -2.86 0.71 -1.19", "W -3.47 -2.37 -1.07", "O 3.58 -4.09 -0.04", "W -5.32 -0.33 -1.18", "O -1.83 2.11 -0.06", "W 0.73 -3.36 -1.10", "O -5.23 -2.07 -0.04", "O 1.85 -1.98 -0.04", "O -3.34 -4.19 -0.03", "O -1.51 -6.17 -0.03", "W 0.14 -6.48 -1.21", "W -4.74 2.84 -1.24", "O 0.33 -8.19 -0.03", "W -1.07 -1.28 -1.23", "O -6.96 0.03 -0.03", "W 2.53 -5.39 -1.25", "W -1.69 -4.45 -1.19", "W -7.13 1.73 -1.20", "O -8.76 2.07 -0.03", "W -2.03 3.78 -1.21", "W 3.99 0.78 -1.24", "W -6.17 -3.35 -1.26", "W 1.62 -0.32 -1.20", "W -4.38 -5.41 -1.26", "W -0.21 1.73 -1.21"]}}, "as_the_other_functionals_relaxed_it": {"rev-vdW-DF2": {"lattice_longer_by_percent": 0.3, "bond_from_its_O_to_W_ang": 2.14}, "vdW-DF2": {"lattice_longer_by_percent": 2.7, "binding": "1 of its O is bonded to 2 W of the surface; its Ru is bonded to 1 O of the surface; 1 of its O is bonded to 1 W of the surface. Within the adsorbate 1 Ru–O bond opened.", "bond_from_its_O_to_W_ang": 2.2}}, "orbital_levels_from_the_vacuum_eV": {"about": "An empty level within 1.2 eV of the vacuum is left out.", "r²SCAN+rVV10": {"free_adsorbate": {"highest_filled": -4.09, "lowest_empty": -3.24}}}, "notes_on_the_results": {"doubts": ["It counts as whole, but has 1 Ru–O bond stretched by over 18%, and so has gone part of the way to a reaction."]}, "runs_below": "They are those on the slab with its adsorbate, and any that ran out of memory. The references' had like inputs, and are left out with their warnings. The first steps were stopped after six on purpose, which the DFT code can call a failure.", "run_times": ["relaxations with a learned potential, and not DFT (151 atoms): 59 s on one shared H100.", "search for poses with the learned potential PET-MAD-S 1.6.0 and D3 (151 atoms): 2,252 s on 16 vCPUs (Intel Xeon).", "run in the DFT code that needed more memory, 5 runs: 278 to 948 s each on 16 vCPUs (AMD EPYC, Intel Xeon).", "r²SCAN+rVV10 first steps from several poses in the DFT code, 3 runs (151 atoms): 1,195 to 3,193 s each on 32 vCPUs (AMD EPYC, Intel Xeon).", "r²SCAN+rVV10 relaxation, 2 runs (151 atoms): 952 to 1,700 s each on 32 vCPUs (Intel Xeon).", "r²SCAN+rVV10 single point, 2 runs (151 atoms): 1,432 to 2,294 s each on 60 vCPUs (AMD EPYC, Intel Xeon).", "rev-vdW-DF2 relaxation (151 atoms): 1,895 s on 16 vCPUs (Intel Xeon).", "rev-vdW-DF2 single point (151 atoms): 403 s on 32 vCPUs (Intel Xeon).", "vdW-DF2 relaxation (151 atoms): 2,880 s on 16 vCPUs (Intel Xeon).", "vdW-DF2 single point (151 atoms): 732 s on 32 vCPUs (Intel Xeon)."]}